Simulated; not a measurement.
{"formula": "NH4BeF3", "space_group": "P2_1/c", "property": "spontaneous polarisation and its reversal", "method": {"name": "the symmetry of the structure as r²SCAN+rVV10 relaxed it, within 0.03 Å", "program": "dft", "known_error": "A shallow polar well can be lost in this method, as that of SbSI, a real ferroelectric, was in our tests."}, "notes": ["The remaining notes are on the crystal's structure and ground state.", "The gap in r²SCAN+rVV10 is typically 20 to 30% too narrow, by our tests."], "structure": {"cell": {"a": 5.699, "b": 4.561, "c": 13.392, "beta": 114.58}, "sites": [["N", "4e", 0.1692, 0.2243, 0.3993], ["H", "4e", 0.0571, 0.0397, 0.3885], ["H", "4e", 0.0606, 0.0874, 0.8867], ["H", "4e", 0.2574, 0.2183, 0.347], ["H", "4e", 0.3141, 0.2279, 0.4782], ["Be", "4e", 0.4162, 0.1569, 0.1787], ["F", "4e", 0.1277, 0.2213, 0.1298], ["F", "4e", 0.4507, 0.738, 0.3934], ["F", "4e", 0.4539, 0.6848, 0.7056]], "relaxed_in": "r²SCAN+rVV10", "starting_structure": "a measured one from the Crystallography Open Database"}, "values": {"spontaneous_polarisation_μC_per_cm2": 0}, "ground_state": {"method": "r²SCAN+rVV10", "program": "dft", "energy_above_hull_meV_per_atom": 0, "magnetic_order": "none"}, "notes_on_the_results": {"notes": ["The polar starting structure relaxes into one that isn't polar, and so has nothing to reverse.", "The remaining notes are on the crystal's structure and ground state.", "Its volume ends 7% smaller than in the measured structure from which it began. The calculation leaves out thermal and zero-point expansion.", "The crystal's relaxation began in space group Pc with 36 atoms in the primitive cell, and ended within 0.03 Å of the higher symmetry of space group P2_1/c."]}}